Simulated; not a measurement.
{"molecule": "Cu(nacnac)(C2H4)", "what": "How (N,N'-dimethyl-2,4-pentanediiminato)(ethylene)copper ionises, takes up an electron and breaks into ions, in the gas", "formula": "C9H17CuN2", "ligands": {"nacnac": "N,N'-dimethyl-2,4-pentanediiminato", "C2H4": "ethylene"}, "about": "Each species is calculated as one molecule in vacuum, in its lowest form found. Molecules are chosen to fill series, and some have never been made.", "series": ["The ions of Cu(C2H4)X, in the gas", "The ions of Cu(nacnac)L (L neutral), in the gas", "Ions by the loss of X from Cu(C2H4)X, in the gas", "Ions by the loss of nacnac from Cu(nacnac)L (L neutral), in the gas", "Ions by the loss of C2H4 from Cu(C2H4)X, in the gas", "Ions by the loss of L from Cu(nacnac)L (L neutral), in the gas"], "method": {"program": "PySCF 2.15.1, with density fitting. Our own code converges most of its orbitals, by direct minimisation, moves the atoms, and does some of its sums in a faster order.", "structures": "Relaxed in ωB97X-D3(BJ) and def2-TZVP (def2-SVP on C and H past 12 atoms), with core potentials beyond Kr, and with diffuse s and p functions for an anion. Differences of its forces gave the harmonic vibrations. Hirshfeld's charges and spins rest on spherical, spin-restricted Hartree–Fock atoms in their ground configurations, with fractional fillings.", "search": "A neutral's shapes, conformers and spins were searched with the learned potential OrbMol-v2, and then with DFT. Each ion was relaxed in its likely spins, first in def2-SVP, from the neutral's structure, from forms that the potential proposed and, with up to 8 atoms, from stretched and bent ones. It's the lowest form that any start reached, even if its bonds changed. Other isomers weren't searched for, and may lie lower. For Cu(nacnac)(C2H4)⁻, a low form with other bonds that the search had passed over was then tried in ωB97M-V. Whatever its spin, such a further form is given only if, with the shared terms, it's over 0.05 eV below the first in ωB97M-V, and below it in another functional too.", "energies": "Differences of single points on those structures, with all electrons and scalar relativity (X2C), in x2c-TZVPPall with diffuse s, p and d functions (on H, x2c-TZVPall with a diffuse s). Each electronic state is the lowest found in ωB97X-D3(BJ), and the other methods start from it. Open shells are unrestricted, and so is a singlet where that was found to lower it. The main method is ωB97M-V, whose VV10 term is added after convergence, and B2GP-PLYP is a double hybrid. Each species has the spin that is lowest in ωB97M-V, unless all three other functionals put another lower. PBE0, and r²SCAN more so, tend to spread a hole or an extra electron too widely, which makes such ions too stable. An anion counts only if it holds its electron, in ωB97M-V and at its own structure, since the energy of one that doesn't depends on the basis.", "shared_terms": "Every method's value includes the same spin–orbit shift, from two-component X2C with Boettger's screening, in a split-valence basis, with 30% exact and 70% non-collinear Slater exchange, whose spin part is scaled where a transition metal's spin would otherwise change. In tests that scaling itself lowered a state by up to 0.14 eV (2% of an ionisation energy), and which states had it isn't recorded. The shift can also miss much of a degenerate level's lowering, which matters most in small radicals of heavy metals. Adiabatic values and thresholds are for 0 K, with the same unscaled zero-point energies. Vertical ones have none. An affinity is positive where the anion lies below the neutral.", "neutrals_whose_search_was_refined_in_PBE0-D3(BJ)_in_dft": ["Cu(nacnac)(C2H4)", "nacnac", "Cu(nacnac)", "C2H4"]}, "checks_against_measurements": ["On 24 measured vertical ionisation energies of transition metals' compounds (d⁰ and d¹⁰ halides and oxides, metallocenes and two carbonyls), ωB97M-V is off by a mean of 0.22 eV (2.3%), which passes the limit of 5% that was set beforehand, as do its trends. It had no case like this one, so this counts as unchecked.", "On 23 measured adiabatic ionisation energies of transition metals' compounds (small oxides, carbonyls, Cp compounds and three monofluorides), ωB97M-V is off by a mean of 0.22 eV (2.9%), which passes the limit of 5% that was set beforehand, as do its trends. It had no case like this one, so this counts as unchecked.", "On 36 measured adiabatic electron affinities of transition metals' compounds (mostly oxides and carbonyls, with only two halides), ωB97M-V is off by a mean of 0.20 eV (9.8%), which passes the limit of 12% that was set beforehand, as do its trends. It had no case like this one, so this counts as unchecked.", "On 14 measured vertical detachment energies (two thirds of them of metal halides' closed-shell anions), ωB97M-V is off by a mean of 0.13 eV (2.7%), but that is too few to judge. It gave no value for 1 more. Its mean signed error is -2.0%, and its largest is 0.22 eV. Its differences between related molecules are 17% off, and 5 of the 5 that are clearly not zero have the right sign. The other methods' mean errors are PBE0-D3(BJ) 11.1% on 14, r²SCAN-D4 15.0% on 14, B2GP-PLYP-D3(BJ) 5.4% on 14, CCSD(T) 1.2% on 14.", "On 16 measured thresholds of dissociative ionisation (of halomethanes, three hydrides and three carbonyls), ωB97M-V is off by a mean of 0.25 eV (2.1%), which passes the limit of 3% that was set beforehand, as do its trends. It had no case like this one, so this counts as unchecked.", "Vertical affinities and the other thresholds have no check of their own."], "check_of_the_search": "120 of these molecules, of up to 25 atoms, were drawn at random and calculated again from other starts, with twice the search. Of 63 main-group ones, 59 kept their ionisation energies and adiabatic affinity within 0.05 eV (about 0.5% of an ionisation energy), and in 1 a value changed by over 0.2 eV or only one search found the ion. Of 57 with a transition metal, 54 kept their ionisation energies and adiabatic affinity within 0.05 eV (about 0.5% of an ionisation energy), and in none a value changed by over 0.2 eV or only one search found the ion.", "check_in_a_second_code": "Psi4 1.11 repeated ωB97M-V's single points for 56 small molecules drawn at random, from its own first guess and with no search for the electronic state. Of 99 adiabatic ionisation energies and affinities, 88 agree within 0.02 eV (about 0.2% of an ionisation energy, or 1% of an affinity), and 9 differ by over 0.1 eV. In 8 of those Psi4's total energies are the higher, as they would be if it stopped in a higher state. The median difference is 0.3 meV. ", "doubts": ["Some of these results are doubtful; see the notes after them."], "ionisation": {"vertical_ionisation_energy": {"eV": {"ωB97M-V": 6.57, "PBE0-D3(BJ)": 6.51, "r²SCAN-D4": 6.48, "B2GP-PLYP-D3(BJ)": 6.78}, "agreement": "They agree on its sign, and span 0.30 eV (5% of ωB97M-V's).", "of_which_eV": {"spin–orbit": 0.0}}, "adiabatic_ionisation_energy": {"eV": {"ωB97M-V": 6.43, "PBE0-D3(BJ)": 6.42, "r²SCAN-D4": 6.44, "B2GP-PLYP-D3(BJ)": 6.68}, "agreement": "They agree on its sign, and span 0.26 eV (4% of ωB97M-V's).", "of_which_eV": {"zero-point": -0.03, "spin–orbit": 0.0}}, "the_ion's_relaxation_from_the_neutral's_structure_in_ωB97M-V_eV": -0.11, "the_orbital_that_is_emptied_in_ωB97M-V": {"percent_on": {"N 2p": 47, "C 2p": 44, "H 1s": 6}, "rms_radius_Å": 2.0, "without_that_electron_it_is_a": "doublet"}}, "attachment": {"adiabatic_electron_affinity": {"the_ion_is": "rearranged", "eV": {"ωB97M-V": -0.65, "PBE0-D3(BJ)": -0.61, "r²SCAN-D4": -0.68, "B2GP-PLYP-D3(BJ)": -0.94}, "agreement": "They agree on its sign, and span 0.33 eV (51% of ωB97M-V's).", "of_which_eV": {"zero-point": 0.2, "spin–orbit": 0.0}}, "anion's_vertical_detachment_energy": {"the_ion_is": "rearranged", "eV": {"ωB97M-V": 1.53, "PBE0-D3(BJ)": 1.57, "r²SCAN-D4": 1.52, "B2GP-PLYP-D3(BJ)": 1.37}, "agreement": "They agree on its sign, and span 0.20 eV (13% of ωB97M-V's).", "of_which_eV": {"spin–orbit": 0.0}}, "the_extra_electron's_orbital_in_the_relaxed_anion_in_ωB97M-V": {"percent_on": {"C 2p": 72, "N 2p": 20}, "rms_radius_Å": 2.4, "without_that_electron_it_is_a": "singlet"}, "notes": ["At the neutral's structure, Cu(nacnac)(C2H4)⁻ isn't bound in these calculations, so no vertical affinity is given.", "Cu(nacnac)(C2H4)⁻ has 1 stretched or broken Cu–C bond (3.03 Å), 1 stretched or broken C–H bond (4.83 Å) and 1 new C–H contact at a bonding distance (1.11 Å).", "A spectrum is unlikely to show the adiabatic value, since that form is so unlike the neutral, and a barrier may lie between them.", "In ωB97M-V a doublet form of Cu(nacnac)(C2H4)⁻ with the neutral's bonds lies 0.09 eV higher at 0 K, and gives an affinity of -0.74 eV.", "In ωB97M-V the anion lies above the neutral and a free electron, so it's at best metastable."]}, "breaking": {"a_threshold_is": "The least energy that an electron has to bring, for two parts at rest in their lowest forms. An ion can appear later than that, since no barrier or rate of breaking is calculated, and attachment happens only at the molecule's resonances, which aren't calculated either. A negative threshold means that the step gives out energy. To break a bond into neutrals or an ion pair, an electron usually has to excite the molecule first, which can take several eV more than the energy given. Only the breaks that are listed were calculated, and another, such as one within a ligand or the loss of H2 or HX, may need less.", "breaks": [{"parts": [{"species": "Cu(C2H4)", "name": "(ethylene)copper", "spins": {"Cu(C2H4)": "doublet", "Cu(C2H4)⁺": "singlet", "Cu(C2H4)⁻": "singlet"}, "in_ωB97M-V_eV": {"adiabatic ionisation energy": 5.81, "adiabatic electron affinity, to Cu(C2H4)⁻ (as loosely held pieces)": 0.98}, "notes": ["Cu(C2H4)⁻ has 2 stretched or broken Cu–C bonds (4.22, 4.99 Å). Without the long bonds, its pieces are Cu (Hirshfeld charge -0.89) and C2H4 (Hirshfeld charge -0.11).", "In the search's def2-SVP, the lowest form with the neutral's bonds is a triplet 0.7 eV higher, which may not be a minimum."]}, {"species": "nacnac", "name": "the neutral radical of the N,N'-dimethyl-2,4-pentanediiminato ligand", "spins": {"nacnac": "doublet", "nacnac⁺": "singlet", "nacnac⁻": "singlet"}, "in_ωB97M-V_eV": {"adiabatic ionisation energy, to nacnac⁺ (rearranged)": 4.39, "adiabatic electron affinity": 1.7}, "notes": ["nacnac⁺ has 1 new N–N contact at a bonding distance (1.36 Å).", "In the search's def2-SVP, the lowest form with the neutral's bonds is a singlet 3.6 eV higher, which may not be a minimum."]}], "thresholds": [{"bond dissociation energy at 0 K": "Cu(nacnac)(C2H4) → Cu(C2H4) + nacnac", "eV": {"ωB97M-V": 4.58, "PBE0-D3(BJ)": 4.58, "r²SCAN-D4": 4.94, "B2GP-PLYP-D3(BJ)": 5.11}, "agreement": "They agree on its sign, and span 0.53 eV (12% of ωB97M-V's).", "of_which_eV": {"zero-point": -0.18, "spin–orbit": 0.0}}, {"dissociative ionisation": "e⁻ + Cu(nacnac)(C2H4) → Cu(C2H4)⁺ + nacnac + 2 e⁻", "eV": {"ωB97M-V": 10.38, "PBE0-D3(BJ)": 10.52, "r²SCAN-D4": 11.02, "B2GP-PLYP-D3(BJ)": 10.98}, "agreement": "They agree on its sign, and span 0.64 eV (6% of ωB97M-V's).", "of_which_eV": {"zero-point": -0.15, "spin–orbit": 0.0}, "dissociation_energy_of_Cu(nacnac)(C2H4)⁺_into_these_in_ωB97M-V_eV": 3.95}, {"dissociative ionisation": "e⁻ + Cu(nacnac)(C2H4) → Cu(C2H4) + nacnac⁺ (rearranged) + 2 e⁻", "eV": {"ωB97M-V": 8.97, "PBE0-D3(BJ)": 8.91, "r²SCAN-D4": 9.49, "B2GP-PLYP-D3(BJ)": 9.36}, "agreement": "They agree on its sign, and span 0.58 eV (6% of ωB97M-V's).", "of_which_eV": {"zero-point": 0.0, "spin–orbit": 0.0}, "dissociation_energy_of_Cu(nacnac)(C2H4)⁺_into_these_in_ωB97M-V_eV": 2.54}, {"dissociative attachment": "e⁻ + Cu(nacnac)(C2H4) → Cu(C2H4)⁻ (as loosely held pieces) + nacnac", "eV": {"ωB97M-V": 3.6, "PBE0-D3(BJ)": 3.61, "r²SCAN-D4": 4.03, "B2GP-PLYP-D3(BJ)": 4.16}, "agreement": "They agree on its sign, and span 0.56 eV (16% of ωB97M-V's).", "of_which_eV": {"zero-point": -0.21, "spin–orbit": 0.0}, "dissociation_energy_of_Cu(nacnac)(C2H4)⁻_into_these_in_ωB97M-V_eV": 2.95}, {"dissociative attachment": "e⁻ + Cu(nacnac)(C2H4) → Cu(C2H4) + nacnac⁻", "eV": {"ωB97M-V": 2.87, "PBE0-D3(BJ)": 2.93, "r²SCAN-D4": 3.28, "B2GP-PLYP-D3(BJ)": 3.26}, "agreement": "They agree on its sign, and span 0.41 eV (14% of ωB97M-V's).", "of_which_eV": {"zero-point": -0.2, "spin–orbit": 0.0}, "dissociation_energy_of_Cu(nacnac)(C2H4)⁻_into_these_in_ωB97M-V_eV": 2.22}, {"ion pair": "e⁻ + Cu(nacnac)(C2H4) → Cu(C2H4)⁻ (as loosely held pieces) + nacnac⁺ (rearranged) + e⁻", "eV": {"ωB97M-V": 7.99, "PBE0-D3(BJ)": 7.94, "r²SCAN-D4": 8.59, "B2GP-PLYP-D3(BJ)": 8.41}, "agreement": "They agree on its sign, and span 0.65 eV (8% of ωB97M-V's).", "of_which_eV": {"zero-point": -0.02, "spin–orbit": 0.0}}]}, {"parts": [{"species": "Cu(nacnac)", "name": "(N,N'-dimethyl-2,4-pentanediiminato)copper", "spins": {"Cu(nacnac)": "singlet", "Cu(nacnac)⁺": "doublet"}, "in_ωB97M-V_eV": {"adiabatic ionisation energy": 6.65}, "notes": ["The lowest form found of Cu(nacnac)⁻ doesn't hold its electron in ωB97M-V."]}, {"species": "C2H4", "name": "ethylene", "spins": {"C2H4": "singlet", "C2H4⁺": "doublet"}, "in_ωB97M-V_eV": {"adiabatic ionisation energy": 10.23}, "notes": ["No form of C2H4⁻ was found that holds its electron and lies less than 1 eV above C2H4, in ωB97X-D3(BJ) and without zero-point energy."]}], "thresholds": [{"bond dissociation energy at 0 K": "Cu(nacnac)(C2H4) → Cu(nacnac) + C2H4", "eV": {"ωB97M-V": 1.28, "PBE0-D3(BJ)": 1.42, "r²SCAN-D4": 1.7, "B2GP-PLYP-D3(BJ)": 1.48}, "agreement": "They agree on its sign, and span 0.42 eV (33% of ωB97M-V's).", "of_which_eV": {"zero-point": -0.09, "spin–orbit": 0.0}}, {"dissociative ionisation": "e⁻ + Cu(nacnac)(C2H4) → Cu(nacnac)⁺ + C2H4 + 2 e⁻", "eV": {"ωB97M-V": 7.93, "PBE0-D3(BJ)": 8.04, "r²SCAN-D4": 8.36, "B2GP-PLYP-D3(BJ)": 8.35}, "agreement": "They agree on its sign, and span 0.43 eV (5% of ωB97M-V's).", "of_which_eV": {"zero-point": -0.13, "spin–orbit": 0.0}, "dissociation_energy_of_Cu(nacnac)(C2H4)⁺_into_these_in_ωB97M-V_eV": 1.5}, {"dissociative ionisation": "e⁻ + Cu(nacnac)(C2H4) → Cu(nacnac) + C2H4⁺ + 2 e⁻", "eV": {"ωB97M-V": 11.52, "PBE0-D3(BJ)": 11.63, "r²SCAN-D4": 11.87, "B2GP-PLYP-D3(BJ)": 11.76}, "agreement": "They agree on its sign, and span 0.35 eV (3% of ωB97M-V's).", "of_which_eV": {"zero-point": -0.15, "spin–orbit": 0.0}, "dissociation_energy_of_Cu(nacnac)(C2H4)⁺_into_these_in_ωB97M-V_eV": 5.09}]}], "notes": ["In ωB97M-V the lowest dissociative ionisation here is e⁻ + Cu(nacnac)(C2H4) → Cu(nacnac)⁺ + C2H4 + 2 e⁻, at 7.93 eV. It's the lowest in the other methods too.", "In ωB97M-V the lowest dissociative attachment here is e⁻ + Cu(nacnac)(C2H4) → Cu(C2H4) + nacnac⁻, at 2.87 eV. It's the lowest in the other methods too."]}, "structures": [{"species": "Cu(nacnac)(C2H4)", "spin": "singlet", "in_ωB97X-D3(BJ)": {"parts": [{"part": "Cu", "count": 1, "Hirshfeld_charge_e": 0.44}, {"part": "nacnac", "count": 1, "distances_Å": {"Cu–N": [1.934, 1.934]}, "Hirshfeld_charge_e": -0.34}, {"part": "C2H4", "count": 1, "distances_Å": {"Cu–C": [2.003, 2.003]}, "Hirshfeld_charge_e": -0.1}], "angles_degrees": {"C2H4–Cu–N": [129], "N–Cu–N": [101]}, "zero_point_energy_eV": 6.797, "atoms_Å": "Cu 0.000 0.000 0.000; C 2.429 -0.261 3.496; C 1.368 -0.495 2.437; N 1.342 0.280 1.365; C 2.343 1.331 1.252; C 0.466 -1.552 2.687; C -0.615 -2.012 1.905; C -1.394 -3.185 2.470; N -0.978 -1.494 0.742; C -2.119 -2.082 0.054; H 2.356 0.758 3.907; H 2.327 -0.975 4.322; H 3.439 -0.365 3.070; H 3.374 0.933 1.237; H 2.284 2.062 2.078; H 2.193 1.883 0.316; H 0.628 -2.091 3.621; H -1.370 -4.042 1.779; H -0.980 -3.507 3.433; H -2.452 -2.920 2.618; H -2.297 -1.547 -0.887; H -1.959 -3.146 -0.197; H -3.049 -2.020 0.649; C 0.263 1.339 -1.467; C -0.816 0.515 -1.756; H 0.109 2.335 -1.039; H 1.246 1.155 -1.913; H -0.706 -0.337 -2.436; H -1.842 0.844 -1.562"}}, {"species": "Cu(nacnac)(C2H4)⁺", "spin": "doublet", "⟨S²⟩_in_ωB97M-V": 0.79, "starts_relaxed": {"by the learned potential": 26, "by DFT": 2}, "in_ωB97X-D3(BJ)": {"parts": [{"part": "Cu", "count": 1, "Hirshfeld_charge_e": 0.45, "Hirshfeld_spin": 0.04}, {"part": "nacnac", "count": 1, "distances_Å": {"Cu–N": [1.987, 1.987]}, "Hirshfeld_charge_e": 0.5, "Hirshfeld_spin": 0.96}, {"part": "C2H4", "count": 1, "distances_Å": {"Cu–C": [2.045, 2.045]}, "Hirshfeld_charge_e": 0.05, "Hirshfeld_spin": 0.0}], "angles_degrees": {"C2H4–Cu–N": [131], "N–Cu–N": [99]}, "zero_point_energy_eV": 6.764, "atoms_Å": "Cu 0.000 0.000 0.000; C 2.458 -0.278 3.556; C 1.409 -0.490 2.490; N 1.348 0.271 1.435; C 2.328 1.347 1.309; C 0.481 -1.574 2.708; C -0.642 -2.060 1.942; C -1.397 -3.231 2.524; N -0.992 -1.520 0.809; C -2.148 -2.079 0.112; H 2.366 0.727 3.995; H 2.371 -1.015 4.363; H 3.468 -0.354 3.126; H 3.351 0.941 1.267; H 2.271 2.036 2.167; H 2.140 1.915 0.392; H 0.658 -2.128 3.632; H -1.395 -4.081 1.824; H -0.961 -3.565 3.473; H -2.450 -2.962 2.704; H -2.335 -1.515 -0.808; H -1.972 -3.135 -0.153; H -3.049 -2.034 0.743; C 0.283 1.323 -1.534; C -0.786 0.505 -1.819; H 0.128 2.322 -1.112; H 1.278 1.113 -1.941; H -0.666 -0.375 -2.461; H -1.813 0.837 -1.630"}}, {"species": "Cu(nacnac)(C2H4)⁻", "spin": "doublet", "⟨S²⟩_in_ωB97M-V": 0.79, "starts_relaxed": {"by the learned potential": 22, "by DFT": 4}, "in_ωB97X-D3(BJ)": {"parts": [{"part": "Cu", "count": 1, "Hirshfeld_charge_e": 0.25, "Hirshfeld_spin": 0.02}, {"part": "nacnac", "count": 1, "distances_Å": {"Cu–N": [2.027, 2.177]}, "Hirshfeld_charge_e": -0.7, "Hirshfeld_spin": 0.97}, {"part": "C2H4", "count": 1, "distances_Å": {"Cu–C": [1.988, 3.033]}, "Hirshfeld_charge_e": -0.55, "Hirshfeld_spin": 0.0}], "angles_degrees": {"C2H4–Cu–N": [112, 157], "N–Cu–N": [91]}, "zero_point_energy_eV": 6.598, "atoms_Å": "Cu 0.000 0.000 0.000; C -0.131 -1.078 4.286; C -0.576 -0.725 2.872; N 0.325 -0.486 1.941; C 1.729 -0.567 2.306; C -1.980 -0.680 2.659; C -2.723 -0.390 1.494; C -4.234 -0.425 1.601; N -2.153 -0.089 0.310; C -2.867 0.181 -0.772; H 0.478 -0.271 4.726; H -0.996 -1.250 4.942; H 0.492 -1.988 4.294; H 2.024 -1.576 2.660; H 2.010 0.153 3.101; H 2.336 -0.337 1.419; H -2.584 -0.905 3.543; H -4.670 -1.167 0.906; H -4.551 -0.685 2.621; H -4.679 0.553 1.340; H 0.784 0.975 -3.837; H -3.966 0.180 -0.788; H -2.330 0.416 -1.693; C 0.991 0.425 -1.671; C 0.171 0.745 -2.935; H 1.674 1.281 -1.477; H 1.676 -0.419 -1.908; H -0.489 -0.097 -3.215; H -0.493 1.615 -2.779"}}], "notes_on_the_results": {"doubts": ["In the reference determinant of B2GP-PLYP-D3(BJ), Cu(nacnac)(C2H4)⁺ is a mixture of spins (⟨S²⟩ is 0.91, against 0.75 for a pure doublet), which makes B2GP-PLYP-D3(BJ) less sure.", "In the reference determinant of B2GP-PLYP-D3(BJ), nacnac is a mixture of spins (⟨S²⟩ is 0.94, against 0.75 for a pure doublet), which makes B2GP-PLYP-D3(BJ) less sure.", "In the reference determinant of B2GP-PLYP-D3(BJ), Cu(nacnac)⁺ is a mixture of spins (⟨S²⟩ is 0.91, against 0.75 for a pure doublet), which makes B2GP-PLYP-D3(BJ) less sure.", "In the reference determinant of B2GP-PLYP-D3(BJ), Cu(nacnac)(C2H4)⁺ at the neutral's structure is a mixture of spins (⟨S²⟩ is 0.94, against 0.75 for a pure doublet), which makes B2GP-PLYP-D3(BJ) less sure."]}, "run_times": ["ωB97X-D3(BJ) relaxations of a neutral species, with its vibrations, and its single points in four functionals and with spin–orbit coupling, and its ions at that structure, its Hartree–Fock orbitals and its dipole in small fields, in PySCF, 2 runs (23 to 29 atoms): 1,128 to 2,087 s each on 16 vCPUs (AMD EPYC).", "search over the ions' shapes, conformers and spins, with the learned potential OrbMol-v2, 5 runs (6 to 29 atoms): 25 to 385 s each on 4 vCPUs (AMD EPYC).", "ωB97X-D3(BJ) relaxations of a cation, with its vibrations, and its single points in four functionals and with spin–orbit coupling, in PySCF, 2 runs (23 to 29 atoms): 1,059 to 2,985 s each on 16 vCPUs (AMD EPYC, Intel Xeon).", "ωB97X-D3(BJ) relaxations of an anion, with its vibrations, and its single points in four functionals and with spin–orbit coupling, in PySCF (29 atoms): 4,099 s on 16 vCPUs (AMD EPYC).", "ωB97X-D3(BJ) relaxations of an anion, with its vibrations, and its single points in four functionals and with spin–orbit coupling, in PySCF, 2 runs (22 to 29 atoms): 1,187 to 2,695 s each on 8 vCPUs (AMD EPYC).", "search over shapes, conformers and spins, with the learned potential OrbMol-v2 (7 atoms): 22 s on 4 vCPUs (AMD EPYC).", "ωB97X-D3(BJ) relaxations of a neutral species, with its vibrations, and its single points in four functionals and with spin–orbit coupling, and its ions at that structure, its Hartree–Fock orbitals and its dipole in small fields, in PySCF, 2 runs (6 to 7 atoms): 58 to 438 s each on 4 vCPUs (AMD EPYC).", "ωB97X-D3(BJ) relaxations of a cation, with its vibrations, and its single points in four functionals and with spin–orbit coupling, in PySCF, 2 runs (6 to 7 atoms): 63 to 214 s each on 4 vCPUs (AMD EPYC).", "ωB97X-D3(BJ) relaxations of an anion, with its vibrations, and its single points in four functionals and with spin–orbit coupling, in PySCF (7 atoms): 511 s on 4 vCPUs (AMD EPYC).", "ωB97X-D3(BJ) relaxations of a neutral species, with its vibrations, and its single points in four functionals and with spin–orbit coupling, and its ions at that structure, its Hartree–Fock orbitals and its dipole in small fields, in PySCF (22 atoms): 1,547 s on 8 vCPUs (AMD EPYC).", "ωB97X-D3(BJ) relaxations of a cation, with its vibrations, and its single points in four functionals and with spin–orbit coupling, in PySCF (22 atoms): 863 s on 8 vCPUs (AMD EPYC).", "ωB97X-D3(BJ) relaxations of an anion, in PySCF (23 atoms): 1,493 s on 16 vCPUs (AMD EPYC).", "ωB97X-D3(BJ) relaxations of an anion, in PySCF (6 atoms): 246 s on 4 vCPUs (Intel Xeon)."]}